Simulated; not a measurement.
{"material": "amorphous SiO₂/largely crystalline HfO₂ with an oxide layer of 50% Sc and 50% W", "family": "dipole layers between amorphous silica and largely crystalline hafnia", "design": {"dopant": "W", "codopant": "Sc", "share": 50}, "added_cations_1e14_per_cm2": {"Sc": 3.63, "W": 3.63}, "method": "Learned potentials made this structure. NEP89 quenched the two films, and PET-MAD relaxed them, and then, with every mass set to 25 u, melted the middle of the stack at 5000 K, held it at 3200 K for 4.5 ps, cooled it to 1400 K in 9 ps and then to 100 K, and relaxed it. r²SCAN at 500 eV (PAW, Γ point, dipole correction) then relaxed it for up to 12 steps, towards 0.12 eV/Å. Atoms tagged 0 stayed where the potentials put them, and those tagged 2 moved as one body. The undoped stacks' and crystalline oxides' values were calculated beforehand in the DFT code, with the same PAW files. A threshold shift is the vacuum step of a blank, which is the same stack with a layer of HfO₂, less this stack's.", "check_against_measurements": "This method missed its check: for six elements, differences between mean shifts were 0.32 V off, where 0.25 was allowed and predicting no change gives 0.44. That supports a large change's direction, and not its size. The other quantities are unchecked. Measured with Sc alone, in other stacks: −0.05 V for a whole film of its oxide, with fixed charge taken out (Adachi et al., ECS Transactions 11(4), 157, 2007). No measured shift was compared for W.", "limits": "There is no silicon channel, gate metal or fixed charge, and the layer was put at the interface by hand. The potentials have no explicit long-range electrostatics. PET-MAD's energies favour large dipoles more than r²SCAN's do, so it probably exaggerates differences between layers. The slab's free faces can set its gap. The melt's height is fixed by an assumed volume for each oxide, which the added thickness mostly repeats.", "note": "This is one small glass. Its step scatters from glass to glass by 0.6 to 1.2 V, depending on the layer, so only the mean of many is a prediction. A state's shares are as the DFT code divides it among the atoms, and another division would give other shares.", "zero_of_the_shifts": "The blank only adds HfO₂ to HfO₂, which should shift nothing, yet its vacuum step lies 0.26 ± 0.05 V from that of the stack with no layer, for an unknown cause. So the zero of these shifts is unsure by about that much, and those from the blank were mostly more negative than the measured ones. This layer's mean shift is negative from the blank and positive from the stack with no layer, so the calculation doesn't show which way it moves a threshold.", "threshold_shift_of_all_cells_V": {"mean": -0.121, "standard_error": 0.074, "cells": 128, "mean_from_the_stack_with_no_layer": 0.144}, "r2SCAN": {"vacuum_step_hafnia_less_silica_eV": -1.66, "slab_gap_eV": 3.294, "highest_filled_state_shares": {"O": 0.95, "Si": 0.03, "Hf": 0.0, "W": 0.0, "Sc": 0.02}, "lowest_empty_state_shares": {"O": 0.37, "Si": 0.02, "Hf": 0.03, "W": 0.55, "Sc": 0.03}, "threshold_shift_V": -0.117, "largest_force_left_eV_per_angstrom": 0.071, "dopants": {"Sc": {"effective_coordination_number": 4.77, "oxygen_bond_angstrom": 2.075, "share_of_its_oxygens_on_Si": 0.35, "share_of_its_oxygens_on_Hf": 0.53}, "W": {"effective_coordination_number": 4.66, "oxygen_bond_angstrom": 1.846, "share_of_its_oxygens_on_Si": 0.1, "share_of_its_oxygens_on_Hf": 0.7}}, "Si_O_Si_bridges": 43, "oxygens_on_one_Si": 10, "O_O_bonds": 0}, "structure_from_the_learned_potentials": {"cell_angstrom": [10.5, 10.5, 30.0], "elements": "O O Si O Si Si Si O O O O Si O O O O O O O Si O Si O Si O Si Si O O Si O Si O O O O O Si O O Si O Si Si O O Si O O O O Si Si O O O Si O Si O O O O O O O O Si O Si Si O O O O O Hf O O Hf Hf Hf O O Hf O O O O O Hf O O Hf Hf Hf Hf O O O O O Hf O Hf O O O Hf O O O O O O O Hf Hf Hf Hf Hf O Hf Hf O O O O O O Hf O O Hf O O O Hf O O Hf O O O W O O W O O O O O Sc W Sc O O O O O Sc O O O O Sc O W O", "tags": "10101110010010010110101010010010010000111011101000000100111001110110001011212111111121122221121212111121122121122222111111212111111121111221111111111111111111111111111111", "positions_angstrom": [[3.462, 1.462, 10.05], [4.858, 1.587, 7.616], [5.0, 6.858, 9.524], [4.294, 5.002, 6.695], [10.332, 2.607, 11.844], [2.764, 2.096, 11.391], [3.909, 10.385, 13.187], [9.667, 4.363, 6.099], [8.791, 8.791, 8.242], [3.274, 1.324, 12.729], [9.619, 6.216, 7.762], [8.195, 3.984, 6.72], [4.463, 5.723, 10.543], [8.882, 0.385, 5.148], [7.023, 5.058, 6.364], [9.809, 3.546, 10.617], [2.601, 3.229, 5.883], [6.263, 8.433, 13.167], [7.441, 2.503, 10.438], [2.325, 1.642, 5.984], [1.421, 5.465, 14.48], [7.65, 1.052, 5.994], [4.622, 9.821, 11.838], [9.894, 7.629, 8.499], [4.627, 4.702, 13.115], [5.708, 5.776, 6.951], [1.197, 8.036, 6.223], [8.356, 2.061, 15.482], [0.794, 8.129, 7.82], [0.125, 5.529, 6.669], [5.711, 8.063, 10.356], [8.999, 10.402, 8.248], [2.305, 1.253, 7.587], [2.727, 6.332, 12.29], [0.942, 1.291, 5.241], [7.701, 0.554, 7.546], [5.988, 5.991, 8.539], [3.509, 1.893, 8.494], [7.146, 10.372, 11.538], [8.024, 7.982, 11.528], [3.688, 5.122, 11.827], [0.524, 9.231, 5.37], [8.488, 6.066, 14.122], [6.04, 9.018, 11.65], [0.168, 3.446, 13.187], [8.339, 3.732, 8.317], [0.298, 4.347, 14.526], [3.242, 3.494, 8.503], [4.696, 9.592, 7.06], [5.389, 7.23, 6.29], [7.774, 2.646, 5.941], [4.857, 0.524, 6.358], [4.173, 8.086, 6.967], [7.954, 5.327, 10.429], [3.883, 7.493, 8.461], [3.593, 0.827, 5.375], [8.345, 3.815, 9.935], [8.729, 7.582, 14.636], [8.745, 6.604, 11.12], [1.544, 5.079, 7.329], [6.196, 0.616, 5.46], [9.144, 1.5, 12.122], [3.006, 3.696, 11.461], [9.916, 7.141, 10.077], [0.556, 6.672, 5.602], [9.039, 0.453, 9.757], [9.139, 5.971, 12.612], [10.387, 0.167, 5.728], [2.803, 8.039, 6.107], [2.924, 4.26, 7.098], [8.099, 1.075, 10.933], [10.269, 0.291, 7.338], [5.102, 2.859, 21.506], [8.621, 1.19, 21.977], [6.14, 4.564, 23.029], [3.199, 4.588, 20.118], [1.865, 6.311, 24.005], [5.048, 6.341, 21.598], [2.28, 6.355, 18.258], [1.65, 6.119, 20.219], [8.25, 8.983, 16.608], [9.068, 3.181, 16.86], [8.379, 10.1, 18.333], [8.506, 8.008, 22.026], [9.55, 1.062, 23.783], [7.638, 2.988, 20.285], [6.269, 10.174, 16.902], [6.138, 1.064, 23.036], [8.336, 2.812, 24.13], [3.195, 8.062, 23.967], [7.028, 6.317, 22.41], [7.602, 9.934, 14.85], [2.66, 7.972, 20.386], [1.866, 9.808, 24.009], [4.089, 8.057, 22.12], [7.029, 2.813, 22.411], [1.945, 2.781, 20.067], [8.334, 6.306, 24.126], [6.67, 8.038, 19.281], [1.816, 9.219, 18.289], [1.921, 0.75, 15.526], [0.628, 1.262, 20.404], [9.552, 4.562, 23.77], [4.666, 6.727, 18.3], [3.896, 4.805, 18.012], [3.191, 1.06, 23.956], [0.114, 2.804, 23.067], [10.248, 9.49, 20.15], [7.029, 9.814, 22.414], [8.556, 4.53, 22.046], [2.554, 6.181, 22.125], [8.334, 9.808, 24.136], [0.113, 6.31, 23.07], [0.112, 9.808, 23.078], [6.138, 8.064, 23.037], [0.826, 4.557, 24.843], [4.14, 4.58, 22.135], [4.133, 1.068, 22.081], [6.252, 9.919, 18.894], [9.067, 4.678, 20.018], [2.604, 7.062, 14.108], [9.603, 2.256, 18.502], [9.551, 8.062, 23.779], [8.748, 8.084, 19.869], [3.193, 4.564, 23.955], [2.094, 3.287, 18.119], [6.668, 7.634, 16.447], [2.59, 9.834, 22.133], [3.105, 1.037, 20.226], [7.696, 6.154, 20.326], [6.836, 6.366, 18.081], [5.055, 9.774, 21.581], [0.825, 1.062, 24.852], [9.205, 0.818, 19.925], [5.825, 1.182, 19.781], [0.491, 3.346, 15.832], [4.329, 9.318, 18.915], [1.864, 2.809, 24.003], [0.824, 8.057, 24.85], [4.495, 2.748, 18.091], [1.745, 9.946, 20.203], [0.547, 4.248, 20.389], [3.566, 4.23, 15.95], [2.654, 2.853, 22.107], [6.085, 2.802, 18.986], [7.642, 9.942, 20.542], [1.164, 1.861, 11.332], [0.918, 9.793, 15.022], [7.059, 2.433, 17.565], [6.944, 5.517, 14.298], [10.421, 9.838, 13.549], [4.948, 0.093, 14.432], [2.804, 9.242, 13.698], [5.524, 8.626, 15.115], [5.306, 4.751, 14.89], [2.337, 2.644, 16.306], [4.405, 6.667, 14.775], [1.289, 8.06, 15.361], [8.4, 4.772, 18.059], [5.73, 3.032, 14.899], [10.221, 6.586, 20.047], [6.618, 1.149, 15.47], [3.73, 8.49, 16.414], [5.764, 5.119, 16.682], [9.328, 4.95, 15.0], [5.761, 4.628, 19.185], [8.4, 9.066, 13.251], [8.728, 7.446, 17.909], [3.296, 8.111, 18.068], [10.109, 9.884, 16.221]]}, "structure_after_r2SCAN": {"cell_angstrom": [10.5, 10.5, 30.0], "elements": "O O Si O Si Si Si O O O O Si O O O O O O O Si O Si O Si O Si Si O O Si O Si O O O O O Si O O Si O Si Si O O Si O O O O Si Si O O O Si O Si O O O O O O O O Si O Si Si O O O O O Hf O O Hf Hf Hf O O Hf O O O O O Hf O O Hf Hf Hf Hf O O O O O Hf O Hf O O O Hf O O O O O O O Hf Hf Hf Hf Hf O Hf Hf O O O O O O Hf O O Hf O O O Hf O O Hf O O O W O O W O O O O O Sc W Sc O O O O O Sc O O O O Sc O W O", "tags": "10101110010010010110101010010010010000111011101000000100111001110110001011212111111121122221121212111121122121122222111111212111111121111221111111111111111111111111111111", "positions_angstrom": [[3.447, 1.488, 10.048], [4.858, 1.587, 7.616], [5.009, 6.876, 9.497], [4.294, 5.002, 6.695], [10.299, 2.62, 11.789], [2.702, 2.162, 11.334], [3.91, 10.5, 13.063], [9.667, 4.363, 6.099], [8.791, 8.791, 8.242], [3.261, 1.448, 12.68], [9.619, 6.216, 7.762], [8.195, 3.984, 6.72], [4.455, 5.737, 10.484], [8.882, 0.385, 5.148], [7.023, 5.058, 6.364], [9.782, 3.561, 10.571], [2.601, 3.229, 5.883], [6.272, 8.506, 12.996], [7.387, 2.566, 10.416], [2.325, 1.642, 5.984], [1.443, 5.563, 14.326], [7.65, 1.052, 5.994], [4.575, 9.935, 11.691], [9.894, 7.629, 8.499], [4.575, 4.753, 12.969], [5.708, 5.776, 6.951], [1.197, 8.036, 6.223], [8.427, 2.176, 15.233], [0.794, 8.129, 7.82], [0.125, 5.529, 6.669], [5.724, 8.108, 10.28], [8.999, 10.402, 8.248], [2.305, 1.253, 7.587], [2.67, 6.426, 12.141], [0.942, 1.291, 5.241], [7.701, 0.554, 7.546], [5.988, 5.991, 8.539], [3.509, 1.893, 8.494], [7.106, 10.422, 11.395], [8.124, 8.002, 11.423], [3.597, 5.18, 11.716], [0.524, 9.231, 5.37], [8.523, 6.148, 13.987], [5.976, 9.125, 11.529], [0.175, 3.496, 13.09], [8.339, 3.732, 8.317], [0.328, 4.447, 14.384], [3.242, 3.494, 8.503], [4.696, 9.592, 7.06], [5.389, 7.23, 6.29], [7.774, 2.646, 5.941], [4.857, 0.524, 6.358], [4.173, 8.086, 6.967], [7.958, 5.375, 10.381], [3.883, 7.493, 8.461], [3.593, 0.827, 5.375], [8.32, 3.855, 9.916], [8.78, 7.674, 14.448], [8.817, 6.613, 11.056], [1.544, 5.079, 7.329], [6.196, 0.616, 5.46], [9.088, 1.539, 12.082], [2.866, 3.773, 11.377], [10.015, 7.121, 10.048], [0.556, 6.672, 5.602], [9.049, 0.512, 9.732], [9.231, 5.968, 12.52], [10.387, 0.167, 5.728], [2.803, 8.039, 6.107], [2.924, 4.26, 7.098], [8.065, 1.14, 10.864], [10.269, 0.291, 7.338], [5.269, 3.05, 21.204], [8.794, 1.361, 21.682], [6.315, 4.744, 22.728], [3.327, 4.762, 19.848], [2.04, 6.49, 23.705], [5.221, 6.521, 21.31], [2.372, 6.499, 17.992], [1.775, 6.281, 19.951], [8.328, 9.11, 16.344], [9.106, 3.316, 16.606], [8.502, 10.249, 18.061], [8.675, 8.188, 21.729], [9.726, 1.242, 23.482], [7.768, 3.174, 20.026], [6.383, 10.296, 16.661], [6.314, 1.244, 22.735], [8.512, 2.991, 23.829], [3.37, 8.242, 23.666], [7.203, 6.496, 22.11], [7.683, 10.051, 14.592], [2.823, 8.135, 20.078], [2.041, 9.988, 23.708], [4.26, 8.231, 21.823], [7.204, 2.993, 22.11], [2.077, 2.945, 19.804], [8.51, 6.486, 23.825], [6.794, 8.215, 19.033], [1.917, 9.387, 18.024], [1.977, 0.871, 15.301], [0.773, 1.423, 20.123], [9.727, 4.742, 23.47], [4.759, 6.9, 18.066], [3.995, 4.963, 17.77], [3.366, 1.24, 23.656], [0.289, 2.984, 22.766], [10.398, 9.653, 19.863], [7.204, 9.994, 22.113], [8.739, 4.711, 21.747], [2.727, 6.373, 21.835], [8.509, 9.988, 23.835], [0.288, 6.489, 22.769], [0.288, 9.988, 22.778], [6.313, 8.244, 22.736], [1.001, 4.737, 24.542], [4.31, 4.768, 21.837], [4.309, 1.244, 21.764], [6.365, 10.092, 18.65], [9.22, 4.85, 19.718], [2.619, 7.165, 13.956], [9.723, 2.448, 18.261], [9.726, 8.242, 23.478], [8.898, 8.261, 19.563], [3.368, 4.744, 23.654], [2.21, 3.443, 17.87], [6.737, 7.751, 16.215], [2.768, 9.995, 21.838], [3.248, 1.206, 19.937], [7.833, 6.319, 20.042], [6.924, 6.515, 17.854], [5.231, 9.94, 21.269], [1.0, 1.242, 24.552], [9.355, 0.978, 19.628], [5.94, 1.348, 19.558], [0.552, 3.452, 15.677], [4.447, 9.506, 18.6], [2.039, 2.989, 23.703], [0.999, 8.236, 24.55], [4.603, 2.915, 17.876], [1.886, 10.121, 19.929], [0.692, 4.423, 20.121], [3.637, 4.345, 15.71], [2.83, 3.027, 21.816], [6.189, 2.978, 18.767], [7.797, 10.123, 20.254], [1.116, 1.847, 11.279], [0.986, 9.896, 14.81], [7.152, 2.571, 17.347], [6.975, 5.614, 14.091], [10.507, 9.904, 13.324], [4.994, 0.189, 14.258], [2.825, 9.34, 13.549], [5.559, 8.705, 14.917], [5.334, 4.837, 14.69], [2.406, 2.751, 16.073], [4.439, 6.772, 14.568], [1.309, 8.16, 15.2], [8.466, 4.926, 17.8], [5.813, 3.135, 14.688], [10.35, 6.747, 19.754], [6.704, 1.247, 15.214], [3.786, 8.632, 16.157], [5.809, 5.247, 16.47], [9.358, 5.04, 14.895], [5.866, 4.805, 18.962], [8.48, 9.154, 13.031], [8.829, 7.583, 17.638], [3.391, 8.268, 17.826], [10.167, 10.037, 15.988]]}, "run_times": ["melt and quench of 2 cells with the learned potential PET-MAD, 64 runs (170 atoms): 4,254 to 5,451 s each on 4 vCPUs (AMD EPYC).", "r²SCAN relaxation, 128 runs (170 atoms): 150 to 1,060 s each on 16 vCPUs (AMD EPYC, Intel Xeon).", "HSE06 single point, 4 runs (170 atoms): 448 to 1,343 s each on 16 vCPUs (AMD EPYC, Intel Xeon)."]}